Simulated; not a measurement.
{"material": "amorphous HfAl₂O₅", "defect": "Be in place of Al", "method": "These results are calculated by density functional theory, in the hybrid HSE06 unless a key names another functional. The film is modelled by 6 periodic cells, with no surface, which were chosen from 8 for a low energy and a wide gap. First the learned potential PET-MAD-S 1.6 quenched them from the melt at about 70 K/ps, with springs to keep hot anions from pairing. r²SCAN then aged each by keeping whichever of over 100 local disturbances lowered it, and r²SCAN+rVV10 relaxed it to zero stress. Plain r²SCAN then relaxed its atoms once more. Each site is a random Al atom of a cell. The film only relaxes about the defect, and isn't melted or annealed with it, so an impurity that was there during growth may be bonded otherwise. Our plane-wave PAW DFT code relaxed each charge at fixed volume and spin, first in r²SCAN (500 eV) from distorted starts and from the neighbouring charges' structures, and then in HSE06 (450 eV) from the best of those, at the k-point (¼, ¼, ¼), with Γ too for the band edges. Spin–orbit coupling and zero-point motion are left out. Charged cells have Kumagai and Oba's correction, and vertical levels that of Gake et al., both in our own code, with the film's dielectric constants from perturbation theory in r²SCAN, at Γ in one to three of its cells.", "known_error": "In our tests, mostly on vacancies, H and main-group guests in oxides and nitrides, a site's thermodynamic level in HSE06 moved by 0.05 eV in VASP at the same structures (root mean square), by 0.2 in a cell four times as large, and by 0.2 with 60% more starts, which moved a mean of six sites by 0.1. Most hardly moved, and a few by 1 eV or more. Those starts moved HSE06's vertical levels by 0.4 eV, and formation energies in both HSE06 and r²SCAN by 0.2, apart from two sites in Si₃N₄. Where we compared them, HSE06's gaps of such cells lay from about 1.5 eV under measured ones (SiO₂ and AlN) to about 1 over (Nb₂O₅), so whether a level near an edge is in a real film's gap isn't settled.", "check_against_measurements": "In HSE06, eleven vertical levels in amorphous oxides were 0.9 eV from measured absorption, photoemission and detrapping energies (root mean square), which misses our bar of 0.6, though an absorption also has the attraction that these leave out. The error in a change was 1.2 eV, against 2.1 for predicting none. HSE06's thermodynamic levels in two silicate glasses failed against redox potentials in melts: under 80% of pairs were in order, and changes were worse than predicting none. A melt compensates each charge and these cells don't, and the errors follow the defect's charge, by about 1 eV for each unit.", "definitions": "A level is the Fermi level at which two relaxed charges are equal in energy, whatever barrier lies between them. A vertical level keeps the atoms of its first charge, and has no attraction between electron and hole. Each method's edges are its own highest filled and lowest empty levels of the same cell with nothing added. They can be tail states, and they and the film's own traps can lie on the miscoordinated atoms that a fast quench leaves. U is the level at which a charge gains an electron less that at which it loses one. It is given only at sites where every carrier is on or beside the defect, and the spin on the Be changes in both steps with no bond between anions made or broken, so its mean needn't be the difference of the mean levels. A carrier counts as spread if under about half of it lies in a sphere of 15 atoms' volume. So small a cell can't hold a shallow, hydrogen-like state. A state with no unpaired electron is spin-restricted. Each method has its own state of each charge, which is the lowest that it found, except that one with a spread carrier has to be 0.7 eV lower to count, and one with a carrier trapped elsewhere 0.5 eV. Charges that weren't tried can be lower, as the film itself can trap further carriers. A bond is any contact within 0.45 Å of the covalent radii's sum that no third atom bridges at over 80°. Formation energies have the Fermi level at the method's own valence edge, and exchange atoms with hcp Be and fcc Al. They leave out what the glass itself gained, where undoing the defect shows a gain. If the Be held all the change, its formal valence would be the charge plus 3.", "charges_tried": ["0", "−1"], "sites": 6, "levels": [{"charges": "0/−1", "above_valence_edge_in_hse06_ev": {"mean": 1.0, "standard_deviation": 0.31, "sites": 6}, "below_conduction_edge_in_hse06_ev": {"mean": 4.73, "standard_deviation": 0.28, "sites": 6}, "above_valence_edge_by_site_in_hse06_ev": [1.0, 0.95, 1.36, 0.69, 1.35, 0.63], "above_valence_edge_where_all_carriers_are_on_or_beside_the_defect_in_hse06_ev": {"mean": 0.92, "standard_deviation": 0.29, "sites": 5}, "above_valence_edge_in_r2scan_ev": {"mean": 0.32, "standard_deviation": 0.28, "sites": 6}, "notes_on_hse06": ["At 5 of the 6 sites the spin changes on the atoms beside the Be, and hardly on the Be itself.", "At 1 of the 6 sites a carrier lies mainly on the film's atoms beyond the defect's first neighbours at charge 0, in a trap that the film has anyway or that the defect made."]}], "vertical_levels": [{"from_charge": "0", "to_charge": "−1", "above_valence_edge_in_hse06_ev": {"mean": 2.88, "standard_deviation": 0.29, "sites": 5}, "below_conduction_edge_in_hse06_ev": {"mean": 2.85, "standard_deviation": 0.22, "sites": 5}, "above_valence_edge_by_site_in_hse06_ev": [2.9, 3.1, null, 2.53, 3.21, 2.67], "notes_on_hse06": ["At 1 of the 6 sites there is no value, as a carrier lay away from the defect, the orbital nearest the gap wasn't the defect's, the changed state wasn't found on it, or a calculation failed. The mean leaves such sites out."]}], "states_in_hse06": [{"charge": "0", "sites_by_where_its_carriers_lie": {"on or beside the defect": 5, "some trapped elsewhere in the film": 1}, "sites_where_it_is_the_lowest_of_the_charges_tried_somewhere_in_the_gap": 6, "sites_by_unpaired_electrons": {"1": 6}, "sites_by_element_with_most_spin": {"O": 6}, "the_guests_spin_and_bonds_are_of": "the 5 of these sites with no carrier elsewhere", "spin_on_the_added_Be_where_the_state_has_unpaired_electrons": {"mean": -0.01, "standard_deviation": 0.0, "sites": 5}, "bonds_of_the_added_Be": {"O": {"mean_number": 4.0, "mean_length_angstrom": 1.69}}, "formation_energy_in_r2scan_ev": {"mean": 3.8, "standard_deviation": 0.29, "sites": 6}}, {"charge": "−1", "sites_where_it_is_the_lowest_of_the_charges_tried_somewhere_in_the_gap": 6, "sites_by_unpaired_electrons": {"0": 6}, "bonds_of_the_added_Be": {"O": {"mean_number": 3.3, "mean_length_angstrom": 1.62}}, "formation_energy_in_r2scan_ev": {"mean": 4.12, "standard_deviation": 0.2, "sites": 6}}], "film": {"cells": 6, "atoms_in_a_cell": {"Al": 28, "Hf": 14, "O": 70}, "atoms_of_all_its_cells_by_number_of_bonds_in_r2scan": {"Al": {"4": 67, "5": 84, "6": 17}, "Hf": {"5": 4, "6": 35, "7": 39, "8": 6}, "O": {"2": 12, "3": 315, "4": 93}}, "density_in_r2scan_rvv10_g_per_cm3": 5.79, "static_dielectric_constant_in_r2scan": 13.41, "electronic_dielectric_constant_in_r2scan": 3.41, "gap_in_hse06_ev": 5.73, "gap_in_r2scan_ev": 4.59, "cells_found_to_trap_one_hole_stably_with_nothing_added_in_hse06": "6 of 6", "level_of_that_hole_above_valence_edge_in_hse06_ev": {"mean": 0.83, "standard_deviation": 0.22, "sites": 6}, "cells_found_to_trap_one_electron_stably_with_nothing_added_in_hse06": "6 of 6", "level_of_that_electron_above_valence_edge_in_hse06_ev": {"mean": 5.22, "standard_deviation": 0.3, "sites": 6}}, "run_times": ["a batch of r²SCAN relaxations in our DFT code, 56 runs (112 atoms): 14 to 860 s each on 16 vCPUs (AMD EPYC, Intel Xeon).", "a batch of r²SCAN single points in our DFT code, 6 runs (112 atoms): 10 to 14 s each on 16 vCPUs (AMD EPYC).", "a batch of HSE06 relaxations in our DFT code, 27 runs (112 atoms): 91 to 2,144 s each on 16 vCPUs (AMD EPYC).", "a batch of HSE06 single points in our DFT code, 11 runs (112 atoms): 27 to 109 s each on 16 vCPUs (AMD EPYC)."]}